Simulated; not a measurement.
{"material": "amorphous Sb₅₈Se₄₂", "family": "infrared chalcogenide glasses", "design": {"base": "Se", "second": "Sb", "second_percent": 58, "third": null, "third_percent": 0, "fourth": null, "fourth_percent": 0}, "nominal_atomic_percent": {"Sb": 58.0, "Se": 42.0}, "method": "One cell of this glass, which learned potentials quenched from the melt and DFT then relaxed. One cell's values scatter about the glass's. The melts were cooled under a load, which was chosen to bring six trial glasses near their measured densities. So fast a quench leaves more disorder than a real glass has, and the composition may really crystallise or unmix. VASP then calculated the cells in r²SCAN+rVV10 at one k-point, without spin. A cell counts as relaxed if no force is over 0.15 eV/Å. A learned potential proposes how the ions follow a strain or a field, and directions in which it slides are pinned. That can leave one cell's modulus a fifth too high. The moduli are Voigt's averages, an upper bound. Neighbours are counted within 0.4 Å of the sum of their covalent radii but not across four-membered rings, and their means are over the atoms. The mean bond length averages each kind of bond's median. The formation energy is from the elements' crystals and molecules, whose runs had their own cutoff and k-meshes, with no correction. The electrons' responses are plain r²SCAN's. The spectrum is of independent electrons on a finer mesh, with the empty bands raised by HSE06's shift. Tauc's line is fitted where α is 100,000 to 400,000 per cm. The index is at 1550 nm, from that spectrum alone. The index leaves out the defects' absorption, below the Tauc gap or under 0.25 eV in r²SCAN. A nearly gapless cell's index can be a fifth from the others'.", "check_against_measurements": {"summary": "Against measurements on chalcogenide films and glasses, this method's mean error, and its root-mean-square error in a change, were: density 3% low and 4% (32 cases, and 1 with no value); Young's modulus 14% low and 20% (32 cases); index 7% high and 11% (18 cases); dielectric constant κ 4% high and 24% (8 cases, and 2 with no value); Tauc gap 22% low and 29% (27 cases). Over amorphous materials of all sorts, they were 1% high and 2% for 50 bond lengths, and 1% high and 13% for 53 coordination numbers. Between like materials the Tauc gap did no better than predicting no change. There were too few cases to judge dielectric constant κ. No formation energy or thermal conductivity was compared.", "properties": {"density": {"bar": "met", "least_change_taken_as_resolved": "10%"}, "Young's modulus": {"bar": "missed, with an error in a change of 20%, against a bar of 13% and 44% for predicting no change", "least_change_taken_as_resolved": "22%"}, "refractive index": {"bar": "missed, with an error in a change of 11%, against a bar of 3.5% and 22% for predicting no change", "least_change_taken_as_resolved": "13%"}, "mean bond length": {"bar": "missed, with an error in a change of 2.7% among films, against a bar of 2% and 22% for predicting no change", "least_change_taken_as_resolved": "4%"}, "mean coordination number": {"bar": "missed, with an error in a change of 13% (15% among films), against a bar of 10% and 69% for predicting no change", "least_change_taken_as_resolved": "17%"}}, "failed": {"Tauc gap, between like materials": "an error in a change of 29%, against a bar of 9% and 24% for predicting no change"}}, "atoms_in_the_cell": {"Sb": 58, "Se": 42}, "density_g_per_cm3": 5.598, "youngs_modulus_gpa": 25.467, "mean_coordination": 2.76, "mean_bond_length_angstrom": 2.742, "formation_energy_ev_per_atom": -0.08, "static_dielectric_constant": 37.628, "refractive_index": 4.625, "tauc_gap_ev": 0.593, "bulk_modulus_gpa": 19.966, "shear_modulus_gpa": 9.891, "electronic_dielectric_constant": 17.241, "hse06_gap_between_levels_at_gamma_ev": 0.849, "failures": [], "structure_from_the_learned_potential": {"cubic_cell_side_angstrom": 14.36, "positions_angstrom": {"Sb": [[12.997, 8.157, 0.993], [10.015, 7.222, 6.442], [1.772, 7.39, 9.716], [0.834, 7.204, 13.726], [6.09, 4.739, 5.904], [1.494, 0.027, 3.792], [5.534, 8.715, 6.015], [11.564, 12.4, 5.634], [11.053, 8.285, 11.28], [2.562, 4.285, 3.69], [12.736, 2.778, 3.776], [13.504, 5.069, 12.794], [5.846, 2.011, 9.64], [3.661, 11.058, 7.893], [11.029, 12.908, 0.015], [7.658, 3.116, 3.346], [13.633, 14.264, 11.619], [11.874, 10.999, 10.565], [4.364, 8.202, 13.781], [5.229, 14.112, 13.201], [2.591, 3.357, 8.363], [4.012, 9.165, 9.984], [13.912, 12.734, 7.174], [13.641, 13.348, 2.17], [12.967, 10.927, 3.641], [1.741, 9.294, 6.492], [10.06, 1.121, 5.778], [5.497, 14.192, 3.778], [12.754, 10.774, 13.432], [7.011, 7.645, 12.748], [6.969, 8.429, 9.98], [4.793, 5.835, 1.059], [8.554, 11.298, 3.491], [1.826, 12.29, 9.84], [3.578, 0.016, 6.148], [5.489, 10.257, 1.024], [2.766, 10.65, 12.076], [7.054, 12.328, 9.735], [1.286, 3.798, 11.342], [5.87, 5.639, 9.733], [7.458, 0.356, 11.419], [7.64, 8.873, 2.195], [10.765, 5.108, 1.88], [9.232, 1.334, 1.449], [12.998, 6.361, 10.294], [10.078, 3.164, 10.762], [8.347, 12.154, 13.576], [14.221, 10.444, 8.89], [8.972, 9.362, 14.055], [0.881, 11.944, 0.219], [2.292, 2.151, 13.535], [13.386, 2.061, 8.148], [7.6, 3.574, 13.694], [10.229, 10.976, 7.735], [3.557, 10.609, 3.145], [8.45, 2.381, 8.464], [13.345, 7.972, 4.848], [14.294, 5.068, 4.755]], "Se": [[4.409, 6.06, 7.55], [1.198, 11.332, 5.023], [12.368, 8.144, 7.253], [3.638, 2.584, 6.001], [5.773, 11.103, 4.843], [10.673, 0.294, 3.332], [3.3, 0.611, 11.69], [5.126, 14.215, 8.363], [10.952, 7.592, 3.954], [5.069, 4.207, 13.363], [7.496, 12.979, 1.767], [8.666, 9.451, 6.32], [3.4, 8.063, 4.615], [7.886, 5.299, 1.207], [8.949, 11.049, 11.069], [5.349, 2.174, 2.506], [1.405, 2.28, 2.482], [7.94, 4.881, 7.794], [13.487, 5.533, 2.039], [11.117, 14.318, 12.128], [7.008, 6.884, 4.715], [8.491, 5.044, 11.736], [10.923, 6.845, 14.315], [3.481, 13.291, 2.169], [13.689, 1.088, 5.458], [3.333, 5.953, 11.241], [12.268, 14.059, 8.834], [1.4, 1.04, 8.547], [11.361, 4.677, 9.069], [13.352, 2.384, 10.896], [5.242, 11.713, 12.208], [10.68, 3.631, 5.24], [8.601, 12.969, 7.663], [0.569, 4.711, 7.477], [10.768, 10.743, 2.068], [10.96, 3.007, 0.315], [7.481, 1.351, 5.407], [9.444, 7.489, 9.445], [0.443, 8.772, 11.62], [2.238, 5.392, 1.305], [0.038, 0.898, 14.001], [1.477, 9.718, 1.429]]}}, "structure_relaxed_by_dft": {"cubic_cell_side_angstrom": 14.547, "positions_angstrom": {"Sb": [[13.153, 8.185, 0.992], [10.137, 7.377, 6.472], [2.078, 7.484, 9.886], [0.765, 7.194, 13.843], [6.224, 4.887, 6.094], [1.48, 0.02, 3.898], [5.698, 8.981, 6.188], [11.654, 12.542, 5.811], [11.133, 8.44, 11.465], [2.532, 4.248, 3.678], [12.873, 2.739, 3.772], [13.56, 5.124, 12.944], [5.904, 1.928, 9.667], [3.887, 11.132, 8.059], [11.293, 13.112, 0.017], [7.726, 3.089, 3.371], [13.824, 14.463, 11.568], [12.149, 11.146, 10.77], [4.476, 8.177, 13.916], [5.098, 14.462, 13.345], [2.639, 3.431, 8.352], [4.177, 9.39, 10.309], [14.042, 12.918, 7.313], [13.797, 13.605, 2.231], [13.016, 11.166, 3.679], [1.962, 9.472, 6.564], [10.14, 1.107, 5.842], [5.553, 14.367, 3.885], [12.916, 10.878, 13.653], [7.122, 7.595, 12.941], [7.106, 8.439, 10.152], [4.833, 5.847, 1.075], [8.611, 11.467, 3.567], [1.93, 12.439, 9.87], [3.617, 0.039, 6.274], [5.741, 10.209, 1.006], [2.712, 10.916, 12.25], [7.114, 12.433, 9.979], [1.142, 3.869, 11.399], [5.917, 5.643, 9.938], [7.423, 0.359, 11.609], [7.803, 8.894, 2.441], [10.799, 5.195, 1.878], [9.311, 1.347, 1.516], [13.071, 6.496, 10.451], [10.202, 3.142, 10.848], [8.542, 12.56, 13.753], [14.426, 10.597, 9.068], [8.451, 9.733, 14.332], [0.817, 12.184, 0.193], [2.197, 2.195, 13.558], [13.614, 2.252, 8.158], [7.768, 3.558, 13.827], [10.385, 11.079, 7.955], [3.504, 10.865, 3.169], [8.55, 2.38, 8.558], [13.422, 8.127, 4.85], [14.394, 5.138, 4.615]], "Se": [[4.525, 6.153, 7.728], [1.58, 11.544, 5.038], [12.503, 8.328, 7.264], [3.788, 2.592, 6.068], [5.879, 11.285, 4.956], [10.694, 0.222, 3.398], [3.298, 0.724, 11.665], [5.421, 14.356, 8.28], [11.042, 7.787, 3.961], [5.206, 4.179, 13.607], [7.542, 13.064, 1.771], [8.829, 9.639, 6.417], [3.535, 8.181, 4.865], [8.034, 5.257, 1.157], [8.978, 11.217, 11.349], [5.418, 2.113, 2.538], [1.492, 2.188, 2.455], [8.074, 4.913, 7.96], [13.592, 5.625, 2.045], [11.315, 14.404, 12.228], [7.172, 7.032, 4.92], [8.687, 5.029, 11.857], [11.044, 6.974, 14.495], [3.516, 13.417, 2.247], [13.884, 1.092, 5.503], [3.512, 5.938, 11.391], [12.506, 14.326, 8.919], [1.393, 1.142, 8.632], [11.468, 4.757, 9.221], [13.472, 2.445, 10.954], [5.167, 11.987, 12.538], [10.854, 3.593, 5.245], [8.713, 13.05, 7.929], [0.584, 4.721, 7.439], [10.895, 10.92, 2.136], [11.036, 3.028, 0.415], [7.556, 1.381, 5.463], [9.606, 7.597, 9.551], [0.531, 8.717, 11.679], [2.309, 5.314, 1.275], [0.005, 0.9, 14.038], [1.59, 9.983, 1.405]]}}, "run_times": ["melt and quench on a learned NEP in LAMMPS, and an anneal on PET-MAD-S 1.6, 6 runs (100 atoms): 1,159 to 1,440 s each on 4 vCPUs (AMD EPYC).", "r²SCAN+rVV10 relaxation in VASP, 6 runs (100 atoms): 382 to 1,646 s each on 16 vCPUs (AMD EPYC, Intel Xeon).", "r²SCAN response to a field in VASP, 2 runs (100 atoms): 2,043 to 2,903 s each on 16 vCPUs (AMD EPYC, Intel Xeon).", "r²SCAN+rVV10 force constants in VASP, 2 runs (100 atoms): 474 to 658 s each on 16 vCPUs (AMD EPYC).", "r²SCAN+rVV10 elastic constants in VASP, 6 runs (100 atoms): 641 to 1,505 s each on 16 vCPUs (AMD EPYC).", "HSE06 levels in VASP, 4 runs (100 atoms): 167 to 205 s each on 16 vCPUs (AMD EPYC, Intel Xeon).", "r²SCAN optical spectrum in VASP, 4 runs (100 atoms): 379 to 614 s each on 16 vCPUs (AMD EPYC, Intel Xeon).", "r²SCAN response to a field in VASP, with no result, 2 runs: 122 to 6,990 s each on 16 vCPUs (AMD EPYC)."]}